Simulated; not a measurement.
{"formula": "Co3NiPt4", "space_group": "I4/mmm", "property": "relaxed structure and formation energy", "method": {"name": "r²SCAN", "program": "our DFT code", "known_error": "On magnetic metals in our tests, it missed measured formation enthalpies by 0.08 eV per atom and volumes by 2% on average. Its competing phases and elements may have used any of our builds. Put on one zero, their energies agreed within 0.13 meV per atom in nine of ten, but about one magnetic run in fifty ended in another state."}, "notes": ["A learned potential took the relaxation's first steps, and DFT finished it. No distortion of lower symmetry was looked for, except any that an order of spins or orbitals brings, so the crystal may be unstable against one.", "The values with spin–orbit coupling rest on a further run, with no atom moved and the spins started along c. All the others leave it out. In our tests on six compounds, our DFT code and VASP differed by 0.01 eV per atom on average in the coupling's effect on the formation energy.", "The hull is built from a list of measured and predicted phases of these elements, in the same method. Most of those were relaxed by a learned potential and then loosely by DFT, which in a few left the potential's cell as it was.", "In our tests the cohesive energies of 22 transition metals missed by 0.4 eV per atom on average, and a compound carries its elements' errors in proportion.", "The states at the Fermi level are averaged over about 0.1 eV.", "A label such as Co1 counts that element's sites, in the structure's order.", "The formation energy is relative to ferromagnetic fcc Co (lower in r²SCAN than its usual form), ferromagnetic fcc Ni and fcc Pt.", "Our list of phases has no other structure of this formula, so none was compared.", "r²SCAN puts the magnetic metals Cr, Fe and Co too low in energy beside many of their compounds, so one that has been made can seem unstable, most of all where that element is among its competing phases. In our tests, the formation energies of CoSb, Co₂P, Zr₂Co, HfCo₂, FeGe, FeSi and Cr₃Si lay about 0.1 to 0.2 eV per atom above measured ones, but those of Pt's alloys with Cr or Fe (CrPt₃, FePt, FePt₃ and Fe₃Pt) lay about as far below.", "r²SCAN can give a metal moments that are too large, or that the real one lacks, and can choose the wrong order."], "values": {"formation_energy_eV_per_atom": -0.14, "energy_above_hull_meV_per_atom": 0, "cohesive_energy_eV_per_atom": 5.33, "band_gap_eV": 0.0, "states_at_fermi_level_per_eV_per_atom": 0.77, "unenhanced_sommerfeld_coefficient_mJ_per_K2_per_mol_of_atoms": 1.82, "density_g_per_cm3": 15.84, "volume_Å3_per_atom": 13.31, "magnetic_order": "ferromagnetic", "kind_of_order_is_decided_in_this_method": true, "net_moment_μB_per_formula_unit": 8.71, "formation_energy_with_spin_orbit_eV_per_atom": -0.13, "band_gap_with_spin_orbit_eV": 0.0, "states_at_fermi_level_with_spin_orbit_per_eV_per_atom": 0.78, "dimensions_of_bonding": 3, "is_polar": false, "nearest_neighbours_Å": {"Co–Pt": 2.63, "Ni–Pt": 2.64}, "neighbours": {"Co1": "8 Pt at 2.64 Å and 4 Ni at 2.69 Å [cuboctahedron]", "Co2": "8 Pt (4 at 2.63 and 4 at 2.66 Å) and 4 Co at 2.69 Å [cuboctahedron]", "Ni": "8 Pt at 2.64 Å and 4 Co at 2.69 Å [cuboctahedron]", "Pt": "6 Co (2 at 2.63, 2 at 2.64 and 2 at 2.66 Å), 2 Ni at 2.64 Å and 4 Pt at 2.69 Å [cuboctahedron]"}, "shortest_distances_of_other_pairs_Å": {"Ni–Ni": 3.81}, "lowest_mixture_of_other_formulas": [{"formula": "Co2Ni3Pt5", "space_group": "C2/m", "share_of_atoms": 0.417, "formation_energy_eV_per_atom": -0.14, "structure_is_from": "Alexandria"}, {"formula": "CoPt2", "space_group": "I4/mmm", "share_of_atoms": 0.35, "formation_energy_eV_per_atom": -0.152, "structure_is_from": "Alexandria"}, {"formula": "Co3Pt", "space_group": "P6_3/mmc", "share_of_atoms": 0.233, "formation_energy_eV_per_atom": -0.117, "structure_is_from": "the Materials Project"}], "energy_above_that_mixture_meV_per_atom": -1}, "structure": {"cell": {"a": 3.811, "c": 14.669}, "sites": [["Co", "2a", 0, 0, 0], ["Co", "4e", 0, 0, 0.2512], ["Ni", "2b", 0, 0, 0.5], ["Pt", "8g", 0, 0.5, 0.1249]], "relaxed_in": "r²SCAN", "before_relaxation": {"source": "a calculated one from the Alexandria database", "space_group": "I4/mmm", "cell": {"a": 3.836, "c": 14.733}, "sites": [["Co", "2a", 0, 0, 0], ["Co", "4e", 0, 0, 0.2515], ["Ni", "2b", 0, 0, 0.5], ["Pt", "8g", 0, 0.5, 0.1252]]}}, "notes_on_the_results": {"notes": ["The relaxed crystal is itself among the listed phases, one from Alexandria."]}, "run_times": {"relaxation_and_ground_state": ["The learned potential PET-OMat, first guess at the structure, which DFT may not use (8 atoms): 7 s on 4 vCPUs (AMD EPYC).", "Our DFT code, r²SCAN single point, 14 runs: from 9 s (8 atoms, 400 k-points, light settings) to 50 s (16 atoms, 200 k-points, spin-polarised, light settings) on 4 vCPUs (AMD EPYC), summing to 5.9 min.", "Our DFT code, r²SCAN single point, 5 runs (16 atoms, spin-polarised): from 13 s (200 k-points, light settings) to 31 s (400 k-points) on 16 vCPUs (AMD EPYC), summing to 93 s.", "Our DFT code, r²SCAN relaxation, 4 runs (spin-polarised): from 12 s (8 atoms, 400 k-points, 4 steps) to 39 s (16 atoms, 200 k-points, 5 steps) on 16 vCPUs (AMD EPYC), summing to 99 s.", "Our DFT code, r²SCAN single point with band energies (8 atoms, 800 k-points, bands at 184 k-points, spin-polarised): 18 s on 16 vCPUs (AMD EPYC).", "Our DFT code, r²SCAN single point with density of states (8 atoms, 243 k-points, 1,944-point k-mesh for the density of states, spin-polarised): 11 s on 16 vCPUs (AMD EPYC).", "Our DFT code, r²SCAN+SOC single point with density of states (8 atoms, 243 k-points, 1,944-point k-mesh for the density of states): 32 s on 16 vCPUs (AMD EPYC).", "Together these used 91 vCPU-minutes."]}}